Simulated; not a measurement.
{"formula": "MoAl3", "space_group": "Immm", "property": "orbital make-up of the electronic states", "method": {"name": "r²SCAN, with Löwdin's projections of the states", "program": "our DFT code", "known_error": "In our tests on 61 crystals, our DFT code and VASP agreed within 0.05 eV on a centre and 1 point on a share nine times in ten, but another choice of orbitals often changes a share by 10 to 60% of itself, and typically moves a centre by 0.1 eV, or by 0.3 for an early metal's d and 0.7 for a metal's p."}, "notes": ["Our DFT code projects the states on free atoms' orbitals, made orthogonal by Löwdin's method, and our own script averages over energy, so counts and shares are approximate.", "A shell's centre is the mean energy of the middle 80% of its filled states, over all its element's atoms, and its marks are the means around their 10% and 90% points. Its count includes its share of the bonds, so a formally empty shell has one too.", "Energies are from the Fermi level, and states are counted down to −17 eV. A shell may have gaps between its marks, so its centre is a mean and needn't be a level. Weight in a distant band can pull a mark far out, and the centre too.", "Densities of states are of both spins, and are converged to about 5%, except beside narrow peaks and in dips. Those at the Fermi level are averaged over about 0.1 eV, so beside a steep edge they take in its tail.", "The rest of the states lies in shells that aren't named, such as most elements' outer s, or in no orbital, as between the atoms. Most metals' empty p shells aren't projected on, so their neighbours' counts and shares take in part of that weight.", "The remaining notes are on the crystal's structure and ground state.", "r²SCAN can give a metal moments that are too large, or that the real one lacks, and can choose the wrong order."], "values": {"filled_shells": {"Mo 4d": {"electrons_per_atom": 5.8, "centre_eV": -2.82, "lower_mark_eV": -5.7, "upper_mark_eV": -1.0}, "Al 3p": {"electrons_per_atom": 2.1, "centre_eV": -4.71, "lower_mark_eV": -8.9, "upper_mark_eV": -1.9}}, "states_at_the_fermi_level_per_eV_per_atom": 0.33, "mean_states_per_eV_per_atom_in_ranges_from_the_fermi_level": {"−1.5 to 0 eV": 0.23, "−0.3 to 0 eV": 0.2, "0 to 0.3 eV": 0.49, "0 to 1.5 eV": 0.56}, "shares_at_the_fermi_level_percent": {"Mo 4d": 52, "Al 3p": 35, "the rest": 13}, "states_at_the_fermi_level_per_eV_per_atom_of_its_element": {"Mo 4d": 0.68, "Al 3p": 0.15}}, "structure": {"cell": {"a": 3.647, "b": 3.956, "c": 8.297}, "sites": [["Mo", "2a", 0, 0, 0], ["Al", "2c", 0.5, 0.5, 0], ["Al", "4j", 0.5, 0, 0.2491]], "relaxed_in": "r²SCAN", "starting_structure": "a calculated one from the Alexandria database"}, "ground_state": {"method": "r²SCAN", "program": "our DFT code", "energy_above_hull_meV_per_atom": 44, "magnetic_order": "antiferromagnetic"}, "notes_on_the_results": {"notes": ["Within 1.5 eV of the Fermi level the density of states, per eV and atom and averaged over about 0.1 eV, is highest (0.88) at +0.75 eV. It stays above half of that from +0.08 to +1.03 eV. Within 1.5 eV of the Fermi level it is lowest (0.062) at −1.05 eV.", "The remaining notes are on the crystal's structure and ground state.", "The crystal lies 44 meV per atom above another structure of this formula, one from the Materials Project in space group C2/m."]}, "run_times": {"this_property": ["Our DFT code, r²SCAN single point with density of states (8 atoms, 10×10×10 k-mesh, 18×18×18 k-mesh for the density of states, spin-polarised): 72 s on 16 vCPUs (AMD EPYC)."]}}